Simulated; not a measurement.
{"formula": "LaNi2GaN", "space_group": "Cmcm", "property": "electric field gradients and quadrupole couplings", "method": {"name": "r²SCAN", "program": "our DFT code", "known_error": "In our tests on 74 crystals, 83 quadrupole couplings of various elements lay typically 10% from the measured ones, and within 25% four times in five, though small ones can be far off."}, "notes": ["The gradients are for atoms at rest. Vzz is the tensor's principal value of largest size. A coupling is the size of eQVzz/h, for the isotope's tabulated quadrupole moment Q (Stone, IAEA, INDC(NDS)-0833, 2021).", "The gradient at Ni is less sure than the known error says. In our repeats of gradients over 0.3 × 10²¹ V/m² that passed our other checks, our DFT code's and VASP's sizes differed by over a quarter at 17 of 48 sites of Ni and 12 of 44 of Ir, against 4% of all others."], "caution": "Some of these results are doubtful; see the notes after them.", "structure": {"cell": {"a": 3.743, "b": 11.289, "c": 6.973}, "sites": [["La", "4c", 0, 0.4576, 0.25], ["Ni", "8f", 0, 0.1634, 0.0557], ["Ga", "4c", 0, 0.7297, 0.25], ["N", "4a", 0, 0, 0]], "relaxed_in": "r²SCAN", "starting_structure": "a calculated one from the Alexandria database"}, "values": {"sites": {"La": {"Vzz_1e21_V_per_m2": 13.4, "asymmetry": 0.48, "isotope": "139La", "quadrupole_coupling_size_MHz": 66.8, "highest_NQR_line_MHz": 14.0}, "Ni": {"Vzz_1e21_V_per_m2": -1.26, "asymmetry": 0.14, "isotope": "61Ni", "quadrupole_coupling_size_MHz": 4.94, "highest_NQR_line_MHz": 2.48}, "Ga": {"Vzz_1e21_V_per_m2": 6.83, "asymmetry": 0.24, "Vzz_axis": "along b", "isotope": "69Ga", "quadrupole_coupling_size_MHz": 28.2, "highest_NQR_line_MHz": 14.3}, "N": {"Vzz_1e21_V_per_m2": 2.81, "asymmetry": 0.27, "isotope": "14N", "quadrupole_coupling_size_MHz": 1.39, "highest_NQR_line_MHz": 1.14}}}, "ground_state": {"method": "r²SCAN", "program": "our DFT code", "energy_above_hull_meV_per_atom": 113, "magnetic_order": "none"}, "notes_on_the_results": {"notes": ["By Löwdin's projections, Ga's p orbital along the axis of Vzz holds 0.72 electrons, and the two across it 0.87 each on average. These counts move charge from anions to cations, so they compare only between sites with like neighbours, and to about 0.03 electron. In our tests an imbalance of under 0.2 electron followed the gradient poorly.", "At La, Ni and N, a coarser mesh of k-points may change the gradient by up to a quarter, or by 0.04 × 10²¹ V/m² where it is small."]}, "run_times": {"this_property": ["Our DFT code, r²SCAN single point with electric field gradients, 2 runs (10 atoms): 14 s (1,344 k-points) and 22 s (2,688 k-points) on 16 vCPUs (AMD EPYC).", "Our DFT code, r²SCAN single point (10 atoms, 600 k-points): 38 s on 4 vCPUs (AMD EPYC).", "Together these used 12 vCPU-minutes."]}}